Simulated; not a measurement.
{"formula": "NaPuVCl6", "space_group": "P-31c", "property": "magnetic ground state among collinear orders", "method": {"name": "r²SCAN+U (U = 1 eV on Pu and 1 eV on V)", "program": "dft", "known_error": "On oxides and halides with a U in our tests, it told rightly whether a magnet has a net moment or is an antiferromagnet in 158 of 184, missed measured ordered moments by 0.3 μB on average, and gave an order to 10 of 11 that really have none."}, "notes": ["The moments are spins alone, and a site's is that within a sphere whose radius is about 0.4 of its atom's shortest bond.", "The values with spin–orbit coupling rest on a further run, with no atom moved and the spins started along c. All the others leave it out. A small change in an actinide's spin doesn't show that the coupling matters little.", "The moments on plutonium are the spins alone, without the orbital moment, which opposes the spin and is usually as large or larger. The real moments on plutonium, and their order, may be quite different, or they may vanish. With five 5f electrons plutonium's real moment is about 1 μB at most, and with six it is zero, so a larger spin here doesn't mean a larger real moment.", "In our tests on five chlorides and bromides, the gap in r²SCAN with a U was up to 1.5 eV too narrow."], "caution": "Some of these results are doubtful; see the notes after them.", "structure": {"cell": {"a": 6.711, "c": 12.211}, "sites": [["Na", "2b", 0, 0, 0], ["Pu", "2c", "1/3", "2/3", 0.25], ["V", "2d", "2/3", "1/3", 0.25], ["Cl", "12i", 0.0266, 0.3632, 0.631]], "relaxed_in": "r²SCAN+U (U = 1 eV on Pu and 1 eV on V)", "starting_structure": "a calculated one from the Alexandria database"}, "values": {"magnetic_order": "antiferromagnetic", "kind_of_order_is_decided_in_this_method": true, "net_moment_μB_per_formula_unit": 0.0, "site_moments_μB": {"Pu": [4.72, -4.72], "V": [2.5, -2.5]}, "with_spin_orbit": {"sizes_of_spin_moments_μB": {"Pu": 4.56, "V": 2.5}}, "without_it_on_the_same_k_points": {"sizes_of_spin_moments_μB": {"Pu": 4.72, "V": 2.5}}, "list_of_orders": [{"order": "the ground state's order (spins opposed in none of the Pu–V pairs at 3.86 Å, all at 3.88 Å and none at 6.11 Å)", "energy_meV_per_magnetic_atom": -4.1}, {"order": "spins opposed in none of the Pu–V pairs at 3.86 Å, all at 3.88 Å and half at 6.11 Å", "energy_meV_per_magnetic_atom": -4.1}, {"order": "spins opposed in none of the Pu–V pairs at 3.86 Å, all at 3.88 Å and all at 6.11 Å", "energy_meV_per_magnetic_atom": -4.1}, {"order": "spins opposed in none of the Pu–V pairs at 3.86 Å, half at 3.88 Å and half at 6.11 Å", "energy_meV_per_magnetic_atom": -2.5}, {"order": "Pu opposed to V (spins opposed in all of the Pu–V pairs at 3.86 Å, all at 3.88 Å and all at 6.11 Å)", "energy_meV_per_magnetic_atom": -2.4}, {"order": "parallel spins", "energy_meV_per_magnetic_atom": 0}]}, "ground_state": {"method": "r²SCAN+U", "program": "dft", "energy_above_hull_meV_per_atom": 23}, "notes_on_the_results": {"notes": ["By their coarse meshes of k-points, the list's energies can be several meV off.", "Spins are opposed in 2/3 of the Pu–V pairs at 3.87 Å. The spins form alternating (110) layers, 3.4 Å apart.", "This is the lowest state found from 22 collinear starts. The list's distances and energies, per Pu or V atom, are from rougher runs with fewer k-points, on the structure relaxed from parallel spins. With the full k-points, and relaxed only where that promised a gain, this state lies 4.0 meV per Pu or V atom below parallel spins. Relaxing this order promised next to no gain, so its structure is the one to which the parallel start relaxed. The list leaves out further states, from −2.5 up.", "An order of the f orbitals strains the crystal by up to 0.4% and shifts atoms by up to 0.01 Å, which is averaged out in the structure that is given. Before that averaging, Pu has 6 Cl (4 at 2.73 and 2 at 2.76 Å).", "The electrons with a U may settle in several states, and this is the lowest that a search found in this cell. The orbitals with a U have less symmetry than the starting structure, and the atoms were free to follow. A run that starts from free atoms' orbitals, with high parallel spins, ends instead in another insulating state. That lies 12 meV per atom above the lowest state that a search of the orbitals finds, with both on a starting guess that a learned potential had relaxed and DFT hadn't.", "The ground state's band edges weren't searched for again with spin–orbit coupling, so its gap with that may be too wide."]}}